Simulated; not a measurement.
{"formula": "YIn(PO4)2", "space_group": "I-4m2", "property": "second-order optical susceptibility", "method": {"name": "r²SCAN perturbation theory to third order, for the electrons at low frequency with the ions held", "program": "The DFT code for the response for the crystal's structure, with our own scripts for the figures over directions", "known_error": "In our tests on 17 crystals with gaps over 1.5 eV in r²SCAN, a main entry was typically 15% from the one measured with infrared light and at worst 3 times it, in NaNO₂, and small entries were far rougher."}, "notes": ["The response has local fields but no excitons, and keeps r²SCAN's own gap, which is about 4.1 eV on its k-mesh, though a mesh can miss the band edges.", "d is half of χ⁽²⁾, in Voigt's notation with x, y and z along a, b and c. Symmetry, and Kleinman's at low frequency, gives the entries that aren't listed, and all change sign in the inverted crystal.", "A powder's d is Kurtz and Perry's root mean square over orientations, which ignores phase matching. The largest d is a size, without its sign.", "Miller's ratio is the powder's d over the cube of the mean linear susceptibility.", "The remaining notes are on the crystal's structure and ground state.", "The gap in r²SCAN is typically 20 to 30% too narrow, by our tests."], "structure": {"cell": {"a": 6.817, "c": 5.949}, "sites": [["Y", "2a", 0, 0, 0], ["In", "2c", 0, 0.5, 0.25], ["P", "2b", 0, 0, 0.5], ["P", "2d", 0, 0.5, 0.75], ["O", "8i", 0.1774, 0, 0.6614], ["O", "8i", 0.3258, 0, 0.085]], "relaxed_in": "r²SCAN", "starting_structure": "a calculated one, made by putting other elements into a structure from the Materials Project or the Crystallography Open Database and relaxing it with the learned potential PET-OMat"}, "values": {"powder_d_pm_per_V": 0.05, "largest_d_with_pump_and_harmonic_polarised_alike_pm_per_V": 0.07, "light_polarised_for_that_d": "at θ = 55° from z and φ = 0° from x", "d_pm_per_V": {"d31": 0.06}, "refractive_indices_for_light_polarised": {"across c": 1.762, "along c": 1.853}, "miller_ratio_pm_per_V": 0.004}, "ground_state": {"method": "r²SCAN", "program": "dft", "energy_above_hull_meV_per_atom": 28, "magnetic_order": "none"}, "notes_on_the_results": {"notes": ["The structure was relaxed with older ones."]}, "run_times": {"this_property": ["r²SCAN DFPT Raman tensors and χ⁽²⁾ with their ground state (12 atoms, 3×3×3 k-mesh, further k-points of its own for the field's response): 49 s on 16 vCPUs (Intel Xeon)."]}}